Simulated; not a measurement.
{"formula": "KNaCd3O4", "space_group": "Cm", "property": "Bader charges", "method": {"name": "r²SCAN, with Bader's analysis of the density", "program": "our DFT code", "known_error": "In our tests on over 100 crystals, our DFT code's and VASP's mean charges of an element differed by 0.01 e in the median, and by about 0.3 e at most, in perchlorates, where our DFT code's match a calculation with all the electrons."}, "notes": ["Sites are numbered by element in the order of the structure's list, and are given only where an element's atoms differ by 0.05 e or more.", "A Bader charge is not an oxidation state: in a salt it's usually smaller, and in an alloy it also counts how the atoms share the space.", "Our own script averages the atoms' charges, and gives any maximum of the density on a bond between two like atoms of a non-metal or metalloid to those atoms.", "The remaining notes are on the crystal's structure and ground state.", "The gap of an oxide of Zn, Cd, In or tetravalent Sn in r²SCAN is often half the real one."], "structure": {"cell": {"a": 12.471, "b": 3.63, "c": 9.003, "beta": 132.45}, "sites": [["K", "2a", 0, 0, 0], ["Na", "2a", 0.1897, 0, 0.8315], ["Cd", "2a", 0.3976, 0, 0.5898], ["Cd", "2a", 0.6371, 0, 0.4558], ["Cd", "2a", 0.8221, 0, 0.186], ["O", "2a", 0.2391, 0, 0.6358], ["O", "2a", 0.4168, 0, 0.1686], ["O", "2a", 0.6056, 0, 0.8822], ["O", "2a", 0.7958, 0, 0.3999]], "relaxed_in": "r²SCAN", "starting_structure": "a calculated one, made by putting other elements into a structure from the Materials Project or the Crystallography Open Database and relaxing it with the learned potential PET-OMat"}, "values": {"mean_charges_e": {"K": 0.84, "Na": 0.85, "Cd": 1.13, "O": -1.27}, "charges_of_unlike_sites_e": {"O1": -1.27, "O2": -1.25, "O3": -1.34, "O4": -1.23}, "mean_basin_volumes_Å3": {"K": 20.3, "Na": 8.6, "Cd": 18.4, "O": 16.6}}, "ground_state": {"method": "r²SCAN", "program": "our DFT code", "energy_above_hull_meV_per_atom": 19, "magnetic_order": "none"}, "run_times": {"this_property": ["Our DFT code, r²SCAN single point with Bader charges (9 atoms, 300 k-points): 50 s on 4 vCPUs (Intel Xeon)."]}}